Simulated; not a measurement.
{"formula": "Ag(HF2)F2", "space_group": "Cmcm", "property": "band gap", "method": {"name": "HSE06, without phonons or spin–orbit coupling, but for the values that name the coupling", "program": "dft", "known_error": "In our one test on a compound with trivalent Cu, Ag or Au, the mixed-valent AgO, HSE06's gap was a few tenths of an eV narrower than the measured one, though it often overstates other metals' gaps between d levels."}, "notes": ["If this gap lies between the filled and the empty d levels of Ag, excitations within that shell can absorb light far below it.", "Coordinates of k are in the reciprocal axes of the conventional cell."], "structure": {"cell": {"a": 5.06, "b": 11.479, "c": 4.921}, "sites": [["Ag", "4c", 0, 0.1845, 0.25], ["H", "4c", 0, 0.5715, 0.25], ["F", "8g", 0.2249, 0.5609, 0.25], ["F", "8g", 0.2438, 0.8041, 0.25]], "relaxed_in": "r²SCAN+rVV10", "starting_structure": "a calculated one from the Alexandria database"}, "values": {"band_gap_eV": 3.0, "gap_type": "direct", "valence_top_at": "zone-boundary point k = (0.5, 0.5, 0.5)", "conduction_bottom_at": "zone-boundary point k = (0.5, 0.5, 0.5)", "least_direct_gap_eV": 3.0, "band_gap_with_spin_orbit_eV": 2.99}, "ground_state": {"method": "r²SCAN+rVV10", "program": "dft", "energy_above_hull_meV_per_atom": 48, "band_gap_eV": 1.41, "magnetic_order": "none"}, "notes_on_the_results": {"notes": ["The conduction bands are as low at a point near k = (0.49, 0, 0.33), to within 0.01 eV.", "The gap with spin–orbit coupling is HSE06's, less the 0.01 eV that the coupling takes from the gap in r²SCAN on this structure.", "In hindsight, the test on AgO probably shows no error of HSE06's.", "The remaining notes are on the crystal's structure and ground state.", "The crystal's relaxation began in space group C2/c with 12 atoms in the primitive cell, and ended within 0.03 Å of the higher symmetry of space group Cmcm."]}, "run_times": {"this_property": ["HSE06 single point with band energies (12 atoms, 108 k-points, bands at 8 k-points): 23 s on 16 vCPUs (Intel Xeon).", "r²SCAN single point, 2 runs (12 atoms): 6 s (64 k-points) and 14 s (256 k-points) on 4 vCPUs (Intel Xeon).", "r²SCAN single point with band energies (12 atoms, 64 k-points, bands at 131 k-points): 7 s on 16 vCPUs (Intel Xeon).", "r²SCAN single point with band energies, 2 runs (12 atoms, 64 k-points): 8 s (bands at 22 k-points) and 13 s (bands at 17 k-points) on 4 vCPUs (Intel Xeon).", "r²SCAN+SOC single point with band energies (12 atoms, 64 k-points, with a search for the band edges over many further k-points): 13 s on 16 vCPUs (Intel Xeon).", "Together these used 14 vCPU-minutes.", "Of these, the runs added for a study of the band edges with spin–orbit coupling (methods run: r²SCAN, r²SCAN+SOC) used 8.1 vCPU-minutes.", "A calculation may also rest on runs that weren't added for it."]}}